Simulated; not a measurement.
{"formula": "Fr2HgPdCl6", "space_group": "I4/mmm", "property": "refractive index and optical absorption", "method": {"name": "r²SCAN+rVV10 by independent particles, moved to HSE06's gap, without excitons, local fields, phonons or spin–orbit coupling", "program": "dft", "known_error": "In our tests on 54 crystals with direct gaps over 1.2 eV, it missed the refractive index measured below the gap by 3% on average, while Abbe numbers were about a quarter too high, and absorption near the edge was often only half the measured."}, "notes": ["If p, d or f levels of Hg form a band edge, spin–orbit coupling mixes them, which can shrink the spread between polarisations.", "The onsets share the error of HSE06's gap. We have no test on such crystals, and in our tests on nine compounds of Pd, Pt or Ir without moments, none an oxide, fluoride or chloride, HSE06 missed the measured gap by 0.3 eV on average, either way.", "Coordinates of k are in the reciprocal axes of the conventional cell.", "The remaining notes are on the crystal's structure and ground state.", "Nearly all the compounds of Fr from which the hull is built are copies of like elements' compounds, so a missing competing phase is likelier than usual.", "In our tests on compounds of Rh, Ir, Pd, Pt or Au with oxygen or a halogen, the gap in r²SCAN+rVV10 was typically 30 to 50% narrower than HSE06's, which may itself be too wide."], "structure": {"cell": {"a": 7.44, "c": 10.671}, "sites": [["Fr", "4d", 0, 0.5, 0.25], ["Hg", "2a", 0, 0, 0], ["Pd", "2b", 0, 0, 0.5], ["Cl", "4e", 0, 0, 0.2203], ["Cl", "8h", 0.2789, 0.2789, 0]], "relaxed_in": "r²SCAN+rVV10", "starting_structure": "a guess, made by putting other elements into another crystal's structure, with its cell estimated from like compounds, by learned potentials and a fit to DFT's volumes"}, "values": {"refractive_index_at_long_wavelengths": 2.07, "electronic_permittivity": 4.27, "refractive_index_at_589_nm": 2.29, "refractive_index_at_589_nm_by_polarisation": {"across c": 2.17, "along c": 2.51}, "birefringence_at_long_wavelengths": 0.143, "birefringence_at_589_nm": 0.344, "abbe_number": null, "onset_of_direct_absorption_at_1_per_μm_eV": 2.53, "onset_above_band_gap_eV": 0.22, "onset_of_direct_absorption_at_10_per_μm_eV": 2.55, "direct_absorption_at_589_nm_per_μm": 0, "efficiency_of_an_ideal_solar_cell_0.5_μm_thick_by_direct_absorption_percent": 10.7}, "ground_state": {"method": "r²SCAN+rVV10", "program": "dft", "energy_above_hull_meV_per_atom": 0, "magnetic_order": "none"}, "notes_on_the_results": {"notes": ["Every transition is moved up by 1.16 eV, which makes the least direct gap 2.53 eV, as in HSE06. The band gap in HSE06 is 2.30 eV, and without phonons nothing is absorbed between the two.", "The transition across r²SCAN+rVV10's least direct gap, at the zone-boundary point k = (0.5, 0.5, 0.5), is allowed: its Kane energy 2|p|²/m is 1.65 eV, as a mean over polarisations (0.00 across c and 5.0 along c).", "Some polarisation reaches 1 per μm at 2.53 eV, and at 2.69 eV all of them do, a spread of 0.16 eV. By axis, it is first reached at 2.69 eV across c and 2.53 eV along c.", "Up to 10 eV, the mean ε₂, smoothed by 0.1 eV, has 5 peaks, of which the lowest in energy and the most prominent are 3.9 at 2.8 eV, 5.5 at 4.2 eV, 2.7 at 5.3 eV and 2.9 at 8.4 eV.", "The mean index rises by 0.7191 from 656 to 486 nm, for an Abbe number of 1.8, which doesn't count, since the crystal absorbs at or near those wavelengths.", "Sunlight (AM1.5G) offers 8.9 mA/cm² above the band gap of 2.30 eV, of which a film 500 nm thick on a mirror, with no reflection at its front, absorbs 5.8 by direct transitions. With only the radiative loss of a perfect absorber with that gap, a film's efficiency would be 10.7%."]}, "run_times": {"this_property": ["HSE06 single point with band energies (10 atoms, 75 k-points, bands at 6 k-points): 44 s on 32 vCPUs (Intel Xeon).", "r²SCAN+rVV10 single point with independent-particle optics, 2 runs (10 atoms, 75 k-points): 52 s (1 k-point for the optics, 22 empty bands) and 7.0 min (58 empty bands, k·p interpolation between the k-points) on 4 vCPUs (Intel Xeon).", "Together these used 55 vCPU-minutes."]}}